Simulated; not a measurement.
{"formula": "Y4ZnIn", "space_group": "P4/mmm", "property": "optical response and colour of a metal", "method": {"name": "r²SCAN", "program": "dft", "known_error": "In our tests on 21 metals, its reflectance near 633 nm missed the measured one by 4 percentage points in the median, but by 19 to 28 in copper, TiN and AuAl₂, and in an earlier test by 38 in VN."}, "notes": ["The spectrum is that of independent particles, without local fields or spin–orbit coupling. The free electrons' damping isn't calculated, but taken as 0.1 eV. The transitions between bands are smeared by 0.1 eV, and their lifetimes, which would smooth peaks and dips, are left out.", "A reflectance is a flat surface's at normal incidence, and the colour is that of its mirror reflection in daylight. They and ε are means over polarisations. The film is free-standing and has that mean ε, and the sunlight is AM1.5G. The sphere is far smaller than the wavelength, and a value for a range is a mean over photon energy. The dip is the lowest clear local minimum from 390 to 750 nm, and its place is only rough.", "These are the figures of the magnetic order that is given, and can change much with that order. The plasma energy and colour can be far off if the moments are false.", "The lowest plasmon is taken as the first energy at which ε₁ rises through zero with an ε₂ under 2, or under 5 if that zero is sharp. The strongest peak of energy loss can lie far higher. Over 8 eV ε₁ often grazes zero, so the plasmon can be many eV wide, and another zero could have counted. Its energy hasn't been tested against measurement.", "The remaining notes are on the crystal's structure and ground state.", "r²SCAN can give a metal moments that are too large, or that the real one lacks, and can choose the wrong order."], "structure": {"cell": {"a": 3.666, "c": 12.418}, "sites": [["Y", "2g", 0, 0, 0.3412], ["Y", "2h", 0.5, 0.5, 0.1399], ["Zn", "1a", 0, 0, 0], ["In", "1d", 0.5, 0.5, 0.5]], "relaxed_in": "r²SCAN", "starting_structure": "a calculated one from the Alexandria database"}, "values": {"unscreened_plasma_energy_of_free_electrons_eV": 2.68, "least_unscreened_plasma_energy_over_polarisations_eV": 1.12, "polarisation_of_plasmon_and_onset": "across c", "lowest_plasmon_eV": 12.5, "interband_onset_eV": null, "reflectance_percent": {"450 nm": 47, "550 nm": 48, "633 nm": 50, "650 nm": 50}, "permittivity_at_633_nm": {"ε1": 0.59, "ε2": 17}, "dip_in_reflectance": {"wavelength_nm": 440, "reflectance_percent": 46}, "interband_ε2": {"0.5 eV": 50, "0.75 eV": 28, "1 eV": 34, "1.25 eV": 26, "1.5 eV": 18, "2 eV": 16, "3 eV": 13, "5 eV": 5.2}, "colour_CIELAB": {"L*": 75, "a*": 2, "b*": 1, "C*": 2}, "sunlight_absorbed_by_an_opaque_piece_percent": 46, "daylight_through_a_10_nm_film_percent": 30, "width_of_hyperbolic_range_eV": 0.0, "absorption_of_a_small_sphere_in_water_um2_per_um3": {"400 to 700 nm": 18, "700 to 1350 nm": 6.5}, "mean_interband_ε2_from_800_to_2500_nm": 29}, "ground_state": {"method": "r²SCAN", "program": "dft", "energy_above_hull_meV_per_atom": 53, "magnetic_order": "antiferromagnetic"}, "notes_on_the_results": {"notes": ["The free electrons' plasma energy is 2.68 eV (3.2 across c and 1.1 along c). The plasmon is given for light polarised across c, where the crystal conducts best. That polarisation's ε₁ first rises through zero at 0.71 eV, but with an ε₂ of 32 that is too damped to count as a plasmon. The lowest zero that is sharp, or has little loss, is the plasmon at 12.50 eV.", "For light polarised across c, the ε₂ of the transitions between bands is already over 1 at 0.3 eV, the lowest energy that is looked at, so no onset is given. A clear window, in which it stays under 1 just above the plasmon, is looked for only where the plasmon lies under 5 eV.", "The absorption of a small sphere of it in water has no strong, clear peak between 0.5 and 5 eV, but rises to 97 μm² per μm³ by 5 eV. The sphere's plasmon needs ε₁ near −3.5 and a small ε₂.", "From 0.3 eV, the lowest energy that is looked at, to 0.71 eV, ε₁ is negative for one polarisation and positive for another, and that is the widest of several such stretches. But to count as hyperbolic it has to be larger in size than ε₂ in both, and no such range is 0.05 eV wide. Within that stretch it comes nearest at 0.30 eV, where ε is −56 + 91i across c and 65 + 51i along c."]}, "run_times": {"this_property": ["r²SCAN single point with independent-particle optics (6 atoms, 512 k-points, 128-point k-mesh for the optics, 102 bands, k·p interpolation between the k-points, spin-polarised): 2.2 min on 4 vCPUs (AMD EPYC)."]}}